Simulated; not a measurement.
{"formula": "LiNbO3", "space_group": "R3c", "property": "point defect", "of": {"defect": "Zr on Li's site"}, "method": {"name": "DD-RSH-CAM supercell at one k-point, with the atoms relaxed from where r²SCAN left them after a search in PBEsol, and corrected for its size, with r²SCAN's changes of energy in a larger supercell of 190 atoms", "program": "VASP 6.6.1, with our DFT code for the band gap and the permittivities, and pydefect 0.10.1 for the correction", "known_error": "Only four levels of V to Ni in semiconductors were checked, which were 0.5 eV from measured ones on average and up to 1.2; those tests had no larger supercell, no relaxation in the hybrid and no 4d or 5d guest. This method failed a later check on impurities of many sorts, though it would have passed without the cases in Ge. It missed 6 of 24 measured levels, and we allowed at most a fifth. With each missed one put at a band edge, it was off by 19% of the gap on average, and a guess of mid-gap by 28%. That leaves out 82 more, which it hadn't settled or hadn't been run for. Of the 17 in hosts other than Ge it missed 3, and was off by 14%, against that guess's 25%."}, "notes": ["Charges from +3 to +1 were calculated, in a supercell of 80 atoms whose images lie 10.3 Å apart. There, at one mean-value k-point, away from Γ, VASP relaxed twelve defect structures with PBEsol, and then, with r²SCAN, the best at each charge that the defect held. A relaxation stops, often at its first step in the second functional, once it is predicted to gain under 4 meV more in the first or 8 meV in the second, and that gain is counted. One that runs out of steps may have up to 50 meV left. The size correction (after Kumagai and Oba) uses a static permittivity of 24 to 39 by axis.", "Where Zr has a partly filled d or f shell, its levels are less sure, since its starting structures and spins come from semilocal functionals, and a hybrid too can misplace such a shell.", "Each charge's spin was chosen at a k-point that splits degenerate levels, and in PBEsol unless another came close there, so a higher one may be the true one. Only the nearest neighbours are listed, so longer bonds may be left out.", "The remaining notes are on the crystal's structure and ground state.", "In a wide-gap oxide of Ti, V, Nb, Ta, Mo or W, the gap in r²SCAN is typically 0 to 15% below the measured edge of absorption, by our tests."], "caution": "Some of these results are doubtful; see the notes after them.", "values": {"host_band_gap_eV": 6.21, "stable_charges": null, "transition_levels": [{"charges": "+3/+2", "above_valence_band_eV": 4.69, "below_conduction_band_eV": 1.51}, {"charges": "+2/+1", "above_valence_band_eV": null, "below_conduction_band_eV": null}, {"charges": "+1/0", "above_valence_band_eV": null, "below_conduction_band_eV": null}], "capture_of_a_carrier": {"charge_before": 2, "captures": "hole", "zero_phonon_line_eV": 4.69, "relaxation_energy_eV": 0.73, "mean_phonon_energy_meV": 97, "huang_rhys_factor": 7.5, "classical_barrier_to_nonradiative_capture_eV": 5.35, "emission_peak_if_radiative_eV": 3.96, "emission_width_at_300_K_eV": 0.64}}, "structure": {"cell": {"a": 5.137, "c": 13.885}, "sites": [["Li", "6a", 0, 0, 0], ["Nb", "6a", 0, 0, 0.2178], ["O", "18b", 0.0448, 0.3436, 0.2808]], "relaxed_in": "r²SCAN", "starting_structure": "a measured one from the Crystallography Open Database"}, "ground_state": {"method": "r²SCAN", "program": "our DFT code", "energy_above_hull_meV_per_atom": 0, "magnetic_order": "none"}, "notes_on_the_results": {"notes": ["VASP then relaxed the perfect cell and three of the defect's structures in DD-RSH-CAM, on the same lattice. The perfect cell's atoms moved by up to 0.04 Å, which gained 0.47 eV, and the defect's structures were given the same moves beforehand. The valence-band top is the perfect cell's highest level, moved by r²SCAN's step from its k-point to the true top. The gap of 6.21 eV is DD-RSH-CAM's by our DFT code on r²SCAN's structure, plus the 0.15 eV by which relaxing widened it at the cell's k-point. DD-RSH-CAM's share of exact exchange falls from 100% at short range to 20% at long range, which is the inverse of the crystal's electronic permittivity, and is half way between at 0.3 Å. Where a band edge is made of d levels whose shell isn't full, DD-RSH-CAM's gap can be far too wide: by 1 to 3 eV in the monoxides from MnO to NiO (Liu et al., 2020, J. Phys.: Condens. Matter 32, 015502). In our tests it is 0.7 eV too wide in TiO₂, whose shell is empty, and in LiCoO₂, whose cobalt has no moment, it is 6.5 eV where HSE06 gives 4.2.", "With r²SCAN, VASP also relaxed the states that are stable or nearly so in a larger supercell, of 190 atoms whose images lie 13.7 Å apart, and corrected them likewise. That changed their energies by +0.14 eV at +3 and +0.02 eV at +2. DD-RSH-CAM wasn't run in that cell, and its energies at those charges are given the same changes. A still larger cell might move a level by up to as much again, either way.", "As the Fermi level rises through the gap, the defect's charge seems to go from +3 to +2, then +1, then 0. (+3/+2) lies 4.69 eV above the valence-band top and 1.51 eV below the conduction-band bottom. (+2/+1) isn't settled: at a charge of +1, a further electron may well be held like the one before it, but this method can't show by how much. (+1/0) isn't settled: at a charge of +1, a further electron may well be held like the one before it, but this method can't show by how much. It isn't known whether the defect can turn negative.", "Counting from the valence-band top, the study from r²SCAN's energies, in HSE06's gap of 5.0 eV, has (+3/+2) at 4.21 eV; (+2/+1) not settled; (+1/0) not settled. That puts (+3/+2) 0.83 eV below HSE06's conduction-band bottom. That study's energy at a charge of +2 isn't plain r²SCAN's, whose self-interaction tends to spread a carrier. The trapped electron's energy is taken from its orbital, as calculated in the same structure without that carrier. Not all of that study's levels are settled.", "At a charge of +3, it has 6 O at 2.03 to 2.16 Å, where Li had 6 O at 2.08 to 2.26 Å. At a charge of +2, with one unpaired electron and 71% of the atoms' spin on one Nb, it has 6 O at 2.02 to 2.16 Å, where Li had 6 O at 2.08 to 2.26 Å.", "The defect's own relaxation in DD-RSH-CAM gained 0.13 eV at +3 and 0.29 eV at +2. With self-interaction taken out, the study in r²SCAN traps an electron 0.83 eV from the conduction-band bottom, at a charge of +2. Methods can differ by half an eV or more on such a carrier, even on one structure.", "At a charge of +2 the defect can capture a hole from the valence-band top, which frees 4.69 eV. The atoms then move, by 1.4 amu^½ Å in mass-weighted distance, and give 0.73 eV to phonons, so the emission peaks at 3.96 eV. Of that relaxation, 0.21 eV is the correction for the cell's size, mostly for the ions' polarisation beyond it. The motion and its forces are only those within the cell. By the forces that set off that motion, the phonons' mean energy is 97 meV, and so the Huang–Rhys factor is 7.5. That makes the band 0.63 eV wide at half its height in the cold, and 0.64 eV at 300 K. The two states' parabolas cross 5.4 eV up, which is the classical barrier to capture without light. Any error in DD-RSH-CAM's gap passes into these energies. Stiff modes rule the phonons' mean energy, so the Huang–Rhys factor is a lower bound. This isn't the light of a transition within Zr's own d or f shells, which wasn't calculated. This hybrid's light wasn't checked against measurement.", "This defect has no settled list of stable charges in HSE06 or DD-RSH-CAM, so the functionals aren't compared on those, or on whether it has donor or acceptor levels. The one level that can be compared is (+3/+2): r²SCAN, HSE06 and DD-RSH-CAM put it 84%, 79% and 76% of the way up their gaps, and differ by 8% of the gap. Levels that aren't settled in r²SCAN, HSE06 or DD-RSH-CAM are left out of this comparison, and the functionals may differ more on those. These results aren't independent: each hybrid starts from r²SCAN's structures and spins and tries no other charge, and r²SCAN takes HSE06's band edges.", "Across a series of dopants on Li's site in this crystal, r²SCAN, HSE06 and DD-RSH-CAM mostly agree on the trend of the levels that all three give as values. Among 10 dopants, 13 pairs of those levels have the same charges and lie at least 5% of the gap apart in some functional, and all three put 11 of these pairs in the same order. That leaves out any level that one of them doesn't settle, on which they may agree less. On whether a dopant can turn positive, negative, both or neither anywhere in the gap, they agree for 7 of the 7 whose stable charges all three give."]}, "run_times": {"this_property": ["Our DFT code, r²SCAN DFPT permittivity and Born charges with their ground state (10 atoms, 108 k-points, further k-points of its own for the field's response): 11 s on 4 vCPUs (Intel Xeon).", "Our DFT code, RPA@r²SCAN dielectric matrix at one q-point with its ground state (10 atoms, 4 k-points, 950 empty bands, 150 eV screening cutoff): 3 s on 16 vCPUs (AMD EPYC).", "Our DFT code, DD-RSH-CAM single point (10 atoms, 4×4×4 k-mesh): 25 s on 16 vCPUs (AMD EPYC).", "Our DFT code, DD-RSH-CAM's screened stand-in single point with band energies (10 atoms, 4×4×4 k-mesh, bands at 5 k-points): 25 s on 16 vCPUs (AMD EPYC).", "Our DFT code, r²SCAN single point (10 atoms, 108 k-points): 6 s on 4 vCPUs (AMD EPYC).", "Our DFT code, HSE06 single point with band energies (10 atoms, 4×4×4 k-mesh, bands at 5 k-points): 23 s on 16 vCPUs (AMD EPYC).", "Our DFT code, r²SCAN single point with band energies (10 atoms, 6×6×6 k-mesh, bands at 4 k-points): 8 s on 4 vCPUs (AMD EPYC).", "Our DFT code, r²SCAN DFPT Γ-point phonons, permittivity and Born charges with their ground state (10 atoms, 108 k-points, further k-points of its own for the field's response): 26 s on 4 vCPUs (AMD EPYC 9R45).", "pydefect, finite-size charge corrections, 29 runs: 2 to 4 s each on 4 vCPUs, summing to 72 s.", "Its runs, timed or not, include those on the perfect crystal, and the semilocal search for the defect's structures."]}}